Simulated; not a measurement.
{"formula": "Hf5B6", "space_group": "Cmmm", "property": "surface energy and work function", "of": {"face": "(0 2 1)", "termination": "half a plane of Hf, with Hf at 0.37 Å, Hf at 0.75 Å and B at 1.15 Å beneath it as cut"}, "method": {"name": "r²SCAN on a slab", "program": "dft", "known_error": "In our r²SCAN tests, work functions were 0.2 eV too low on average and up to 0.7 (37 faces of 16 crystals), and five elements' mean surface energies within 21% of measurement; compounds' are untested."}, "notes": ["The surface stress is rough: in our test on one face of a metal, it went from 0.8 to 1.9 N/m with the mesh and the thickness.", "The cut leaves half of one plane on each side, and a face that ends in a whole plane can have very different values.", "The cut breaks 45.5 Hf–B (2.48 to 2.56 Å) and 32.8 Hf–Hf (3.07 to 3.50 Å) bonds per nm², for the two new faces together.", "The slab is bare and stoichiometric. A learned potential (PET-OMat) chose its cut and starting positions, from which r²SCAN relaxed it. A reconstruction may have been missed, and no other thickness was tried.", "The values leave out spin–orbit coupling."], "structure": {"cell": {"a": 3.194, "b": 23.787, "c": 3.496}, "sites": [["Hf", "2a", 0, 0, 0], ["Hf", "4i", 0, 0.3874, 0], ["Hf", "4j", 0, 0.1949, 0.5], ["B", "4i", 0, 0.2712, 0], ["B", "4j", 0, 0.0788, 0.5], ["B", "4j", 0, 0.4616, 0.5]], "relaxed_in": "r²SCAN", "starting_structure": "a calculated one, made by putting other elements into a structure from the Materials Project or the Crystallography Open Database and relaxing it with the learned potential PET-OMat", "slab": {"atoms": 88, "thickness_A": 13.4, "surface_cell": {"a": 3.19, "b": 24.79, "gamma": 90.0}}}, "values": {"surface_energy_J_per_m2": 3.53, "work_function_eV": 3.37, "tensile_surface_stress_averaged_over_directions_N_per_m": 2.6, "outer_atoms_move_out_from_slab_middle_A": {"Hf": -0.17}}, "ground_state": {"method": "r²SCAN", "program": "dft", "energy_above_hull_meV_per_atom": 17, "magnetic_order": "none"}, "notes_on_the_results": {"notes": ["Another cut of this face gives 3.31 J/m², as the mean of its two sides."]}, "run_times": {"this_property": ["The learned potential PET-OMat, first guess at the structure, which DFT may not use (11 atoms): 12 s on 4 vCPUs (AMD EPYC).", "The learned potential PET-OMat, screening and relaxations of candidate slabs, 3 runs (at most 112 atoms): from 38 s (1 face) to 4.6 min (15 faces) on 16 vCPUs, summing to 6.5 min.", "r²SCAN relaxation in a fixed cell (11 atoms, 132 k-points, cell with vacuum, 4 steps): 55 s on 4 vCPUs (Intel Xeon 6975P-C).", "r²SCAN relaxation in a fixed cell, 3 runs (cell with vacuum): from 50 s (33 atoms, 36 k-points, 5 steps) to 4.0 min (88 atoms, 24 k-points, 6 steps) on 16 vCPUs (AMD EPYC), summing to 7.0 min.", "r²SCAN single point, 2 runs (11 atoms): 44 s (272 k-points, cell with vacuum) and 47 s (1,632 k-points) on 4 vCPUs.", "r²SCAN single point, 6 runs: from 20 s (11 atoms, 1,615 k-points) to 3.4 min (88 atoms, 51 k-points, cell with vacuum) on 16 vCPUs (AMD EPYC), summing to 8.2 min.", "Together these used 6.0 vCPU-hours.", "These runs were for 4 cuts of its faces together."]}}